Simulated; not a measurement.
{"formula": "LaSbSe", "space_group": "P4/nmm", "property": "optical response and colour of a metal", "method": {"name": "r²SCAN+rVV10", "program": "dft", "known_error": "In our tests on 21 metals, its reflectance near 633 nm missed the measured one by 4 percentage points in the median, but by 19 to 28 in copper, TiN and AuAl₂, and in an earlier test by 38 in VN."}, "notes": ["The spectrum is that of independent particles, without local fields or spin–orbit coupling. The free electrons' damping isn't calculated, but taken as 0.1 eV. The transitions between bands are smeared by 0.1 eV, and their lifetimes, which would smooth peaks and dips, are left out.", "r²SCAN+rVV10 misplaces the f levels of La, so the transitions from or to them are unreliable.", "The lowest plasmon is taken as the first energy at which ε₁ rises through zero with an ε₂ under 2, or under 5 if that zero is sharp. The strongest peak of energy loss can lie far higher. Over 8 eV ε₁ often grazes zero, so the plasmon can be many eV wide, and another zero could have counted. Its energy hasn't been tested against measurement."], "structure": {"origin_choice": 2, "cell": {"a": 4.251, "c": 9.255}, "sites": [["La", "2c", 0.25, 0.25, 0.2973], ["Sb", "2a", 0.75, 0.25, 0], ["Se", "2c", 0.25, 0.25, 0.6293]], "relaxed_in": "r²SCAN+rVV10", "starting_structure": "a guess, made by putting other elements into another crystal's structure, and relaxing or resizing it with learned potentials"}, "values": {"unscreened_plasma_energy_of_free_electrons_eV": 4.57, "least_unscreened_plasma_energy_over_polarisations_eV": 0.32, "polarisation_of_plasmon_and_onset": "across c", "lowest_plasmon_eV": 14.56, "interband_onset_eV": null, "reflectance_percent": {"450 nm": 28, "550 nm": 31, "633 nm": 35, "650 nm": 40}, "permittivity_at_633_nm": {"ε1": 2.8, "ε2": 3.8}, "dip_in_reflectance": {"wavelength_nm": 460, "reflectance_percent": 28}, "interband_ε2": {"0.5 eV": 0.81, "0.75 eV": 0.35, "1 eV": 11, "1.25 eV": 11, "1.5 eV": 5.4, "2 eV": 3.6, "3 eV": 7.6, "5 eV": 9.7}, "colour_CIELAB": {"L*": 63, "a*": -2, "b*": 3, "C*": 4}, "sunlight_absorbed_by_an_opaque_piece_percent": 51, "daylight_through_a_10_nm_film_percent": 53, "width_of_hyperbolic_range_eV": 0.67, "absorption_of_a_small_sphere_in_water_um2_per_um3": {"400 to 700 nm": 19, "700 to 1350 nm": 7.1}, "mean_interband_ε2_from_800_to_2500_nm": 6.2}, "ground_state": {"method": "r²SCAN+rVV10", "program": "dft", "energy_above_hull_meV_per_atom": 0, "magnetic_order": "none"}, "notes_on_the_results": {"notes": ["The DFT code found the electrons' ground state again for the spectrum, with its own PAW datasets, at the structure that an earlier build had relaxed. The spectrum's ε₁ includes, at each photon energy, the part from the empty bands above those that are summed, and from the atoms' cores where their datasets allow that.", "A reflectance is a flat surface's at normal incidence, and the colour is that of its mirror reflection in daylight. They and ε are means over polarisations. The film is free-standing, and the sunlight is AM1.5G. The sphere is far smaller than the wavelength, and a value for a range is a mean over photon energy. The dip is the lowest clear local minimum from 390 to 750 nm, and its place is only rough.", "The crystal is so anisotropic that the film is calculated from the whole tensor of ε, and not from its mean. The film's value is the daylight that passes through flat grains which are much wider than the wavelength, averaged over all their orientations, for unpolarised light that falls face on. A single crystal 10 nm thick would pass 50 to 56%, depending on its orientation. A film whose grains are far smaller than its thickness would pass 54%, by Bruggeman's effective medium. We haven't tested either model of the grains against a measured film, and grains of a size between them can give a value outside both.", "The free electrons' plasma energy is 4.57 eV (5.6 across c and 0.3 along c). The plasmon is given for light polarised across c, where the crystal conducts best. That polarisation's ε₁ first rises through zero at 2.04 eV, but with an ε₂ of 4.4 that is too damped to count as a plasmon. With such a loss a zero counts only if its width is under a fifth of its energy, and this one's width is 0.54 eV. The lowest zero that is sharp, or has little loss, is the plasmon at 14.56 eV.", "Up to 8 eV, the mean ε₂ of the transitions between bands has local peaks of 14 at 1.1 eV and 12 at 4.6 eV. For light polarised across c, the ε₂ of the transitions between bands is already over 1 at 0.3 eV, the lowest energy that is looked at, so no onset is given. But it falls under 1 higher up. Counting only energies below 5 eV, it stays there longest from 0.52 eV, and that stretch ends at 0.81 eV. A clear window, in which it stays under 1 just above the plasmon, is looked for only where the plasmon lies under 5 eV.", "At 633 nm, by axis, ε is −1.4 + 4.1i across c and 11 + 3.3i along c. Depending on the polarisation, it reflects 37% across c and 30% along c, a contrast of 7 points.", "Between 0.5 and 5 eV, a small sphere of it in water absorbs with its most prominent peak at 1.87 eV, where its cross-section for each volume is 34 μm² per μm³ and ε is −3.2 + 4.1i for the polarisation that absorbs most. By 5 eV that cross-section has risen further, to 48. The sphere's plasmon needs ε₁ near −3.5 and a small ε₂.", "From 0.3 eV, the lowest energy that is looked at, to 0.97 eV the crystal is hyperbolic: ε₁ is negative for one polarisation and positive for another, and in both larger in size than ε₂. The loss matters least at 0.71 eV, where ε is −57 + 8.9i across c and 13 + 0.18i along c. Its upper end is set by the negative ε₁, and just beyond it ε is −15 + 16i across c. The next widest such range is from 1.20 to 1.82 eV.", "ε₁ only grazes zero at the plasmon of 14.56 eV, so a small change in ε₁ would remove that crossing. At energies just above the plasmon it stays under 0.03, and it turns negative again at 14.75 eV. Its widest positive stretch after that is from 15.25 eV to 21.95 eV."]}, "run_times": {"this_property": ["r²SCAN+rVV10 single point with independent-particle optics (6 atoms, 192 k-points, 70 empty bands, k·p interpolation between 48 of the k-points): 25 s on 16 vCPUs (Intel Xeon)."]}}